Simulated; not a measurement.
{"formula": "Ca3In2P4", "space_group": "C2/c", "property": "spin–orbit splittings at the band edges", "method": {"name": "r²SCAN with spin–orbit coupling", "program": "dft", "known_error": "In our tests on 11 semiconductors with no atom heavier than tellurium, r²SCAN's split-off energies were typically 5% under the measured ones (in Carrier and Wei, arXiv:cond-mat/0403409), while its gaps are usually too narrow, and its spin splittings have had only one test against measurement (Sakano et al., arXiv:1205.3005)."}, "notes": ["The bands, and so the gap, were made self-consistent with spin–orbit coupling, with no atom moved.", "The crystal has an inversion, which with time reversal keeps every level twofold, so no band's spins are split.", "Coordinates of k are in the reciprocal axes of the conventional cell.", "The remaining notes are on the crystal's structure and ground state.", "The gap in r²SCAN is typically 20 to 30% too narrow, by our tests."], "caution": "The crystal's structure or ground state is in some doubt; see the notes after the results.", "values": {"r²SCAN_gap_without_the_coupling_eV": 1.53, "r²SCAN_gap_with_the_coupling_eV": 1.53, "valence_top_at": "Γ", "conduction_bottom_at": "near k = (0.08, 0.5, 0.31)", "valence_spin_splitting_meV": 0, "valence_spin_splitting_coefficient_α_eV_Å": 0, "conduction_spin_splitting_meV": 0, "conduction_spin_splitting_coefficient_α_eV_Å": 0}, "structure": {"cell": {"a": 12.874, "b": 10.026, "c": 7.003, "beta": 90.99}, "sites": [["Ca", "4e", 0, 0.0962, 0.25], ["Ca", "8f", 0.1222, 0.3769, 0.0237], ["In", "8f", 0.1952, 0.1245, 0.5985], ["P", "8f", 0.1073, 0.3346, 0.4515], ["P", "8f", 0.1455, 0.0976, 0.9455]], "relaxed_in": "r²SCAN", "starting_structure": "a guess, made by putting other elements into another crystal's structure, and relaxing or resizing it with learned potentials"}, "ground_state": {"method": "r²SCAN", "program": "dft", "energy_above_hull_meV_per_atom": 44, "magnetic_order": "none"}, "notes_on_the_results": {"notes": ["Without the coupling, neither edge is a threefold level that lies clear of the other bands, so no split-off energy is given.", "The remaining notes are on the crystal's structure and ground state.", "The crystal lies 44 meV per atom above another structure of this formula, one built by analogy with a form of Ca₃In₂As₄, in space group Pnnm."]}, "run_times": {"this_property": ["r²SCAN+SOC single point with band energies (18 atoms, 24 k-points, with a search for the band edges over many further k-points): 21 s on 16 vCPUs (AMD EPYC)."]}}